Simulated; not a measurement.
{"material": "ZrO2 with uncompensated vacancies on 3.12% of the O sites, as a (001) film at -2% biaxial strain", "wanted": "its permittivity, stiffness and piezoelectric constants", "series": ["ZrO2 with n uncompensated anion vacancies, in a cell of 32 formula units, as a (001) film at -2% strain: the number n changes", "Fluorite oxides with 2 uncompensated anion vacancies, in a cell of 32 formula units, as a (001) film at -2% strain: the host changes", "ZrO2 with 2 uncompensated anion vacancies, in a cell of 32 formula units, as a (001) film: the strain changes"], "method": "Plane-wave PAW DFT in our DFT code, at 0 K, in a neutral periodic cell of 32 formula units, Zr32O62, with a smooth cutoff centred at 570 eV (510 in HSE06). Structures were searched with the learned potential PET-MAD, and relaxed on the forces of r²SCAN+rVV10. Vacancies and guest anions are on the lowest sites that a search of each stress-free phase found. The search for the tetragonal phase leans against forms in which Hf and Zr lose their eighth bond, so such a form can lie lower. The film is a bulk cell with no surfaces, whose plane is held at this strain from the same composition's stress-free polar phase (positive is tensile). It can stretch and shear out of that plane. The other phases are clamped to that plane, each in the lowest of the orientations that fit it best. One that wasn't found may last in an orientation that fits less well. Values in r²SCAN, PBEsol and LDA are each relaxed again in that functional, on its own lattice. Gaps are between the last filled and the first empty level on four k-points that include Γ, after a search for lower electronic states, and HSE06's are on the r²SCAN+rVV10 structures. Optical permittivities and Born charges are by perturbation theory, on k-points that our DFT code refines. The ions' harmonic response, the stiffness and the Berry phases are by finite differences on the k-point (¼, ¼, ¼).", "definitions": "Permittivities are relative and at fixed strain, stiffnesses are at fixed field, and piezoelectric constants are the proper ones. All are those of one domain, with no part from moving walls, hopping defects or a change of phase. Axes 1, 2 and 3 are x, y and z, which lie along or near each cell's a, b and c. In the polar phase a is the long axis, and c points along the polarisation as counted from the fluorite structure. The tetragonal phase has a cell like the fluorite's, and its fourfold axis is that of its largest shift, which is usually a. d33f is along the normal of the film, with the plane across it clamped. A mean is a third of the trace. Stiffnesses are the slopes of the stress in the strained state, and C13 is that of σ3. The effective polar frequency is that at which one vibration with all the Born charges' strength would give the ions' part of the permittivity. The shifts are means along axis 3, for a field or a strain along it, and linearity is tested only there. Coordinations are Hoppe's effective ones.", "known_errors": ["Mean errors of r²SCAN+rVV10 against measurements at room temperature, with marks that were set beforehand: monoclinic and polar fluorites' static permittivity, 17% on 4 values (mark 25%); bulk yttria-stabilised zirconia's static permittivity, 21% on 4 values (mark 20%) and 44% on 1 change with doping, which misses; doped tetragonal and cubic films' static permittivity, 41% on 6 values (mark 25%), which misses; yttria-stabilised zirconia's optical permittivity, 9% on 1 value (mark 10%).", "For HfO2 and its alloys alone, the sizes were off by these amounts: static permittivity −31 to +145% (8 values).", "For ZrO2 and its alloys alone, the sizes were off by these amounts: static permittivity −11 to +27% (6 values); optical permittivity +9% (1 value).", "Laboratories differ by up to about half on these permittivities. Stiffnesses, piezoelectric constants, strained films and uncompensated vacancies weren't checked against measurements.", "Against denser k-meshes, in one or two doped cells, the semilocal permittivities, stiffnesses and e33 moved by 0.2% at most, and the shears' e by under 2%, but the one k-point splits tetragonal HfO2's two equal principal values by up to 6%.", "In 16 polar cells VASP, along our DFT code's patterns of shifts, differed on average by 2.9% in the ions' part of ε33, 3.7% in e33 and 0.6% in C33.", "In 3 doped hafnias, the standard deviation between two or three quasi-random arrangements was 0 to 2% in the monoclinic phase's mean static permittivity, 1 to 5% in the polar one's, 18 to 39% in the tetragonal one's and 7 to 43% in e33.", "In 5 doped zirconias, the standard deviation between two or three quasi-random arrangements was 0 to 1% in the monoclinic phase's mean static permittivity, 1 to 10% in the polar one's, 2 to 7% in the tetragonal one's and 3 to 32% in e33."], "doubts": ["Some of these results are doubtful; see the notes after them."], "phases": {"polar orthorhombic (Pca2₁)": {"mean_static_permittivity": {"r²SCAN+rVV10": 23.6, "r²SCAN": 24.2, "PBEsol": 24.7, "LDA": 23.4}, "static_permittivity_normal_to_the_film": {"r²SCAN+rVV10": 25.9, "r²SCAN": 26.4, "PBEsol": 26.4, "LDA": 25.0}, "static_permittivity_11_22_33": {"r²SCAN+rVV10": [20.5, 24.4, 25.9], "r²SCAN": [20.9, 25.1, 26.4], "PBEsol": [21.7, 26.2, 26.4], "LDA": [20.5, 24.8, 25.0]}, "mean_optical_permittivity": {"r²SCAN+rVV10": 5.51, "r²SCAN": 5.49, "PBEsol": 6.08, "LDA": 6.09}, "e33_C_per_m2": {"r²SCAN+rVV10": -1.44, "r²SCAN": -1.18, "PBEsol": -1.33, "LDA": -1.64}, "e31_C_per_m2": {"r²SCAN+rVV10": -0.88, "r²SCAN": -0.95, "PBEsol": -0.78, "LDA": -0.66}, "e32_C_per_m2": {"r²SCAN+rVV10": -1.94, "r²SCAN": -1.87, "PBEsol": -1.81, "LDA": -1.8}, "e15_C_per_m2": {"r²SCAN+rVV10": -0.07, "r²SCAN": -0.08, "PBEsol": -0.06, "LDA": -0.03}, "e24_C_per_m2": {"r²SCAN+rVV10": 0.84, "r²SCAN": 0.85, "PBEsol": 0.9, "LDA": 0.91}, "d33f_pm_per_V": {"r²SCAN+rVV10": -3.89, "r²SCAN": -3.14, "PBEsol": -3.72, "LDA": -4.49}, "C11_C22_C33_GPa": {"r²SCAN+rVV10": [429, 375, 369], "r²SCAN": [420, 378, 377], "PBEsol": [415, 363, 358], "LDA": [440, 377, 366]}, "C23_C13_C12_GPa": {"r²SCAN+rVV10": [135, 133, 195], "r²SCAN": [137, 129, 188], "PBEsol": [135, 134, 192], "LDA": [141, 147, 208]}, "C44_C55_C66_GPa": {"r²SCAN+rVV10": [90, 100, 145], "r²SCAN": [89, 96, 141], "PBEsol": [84, 95, 138], "LDA": [88, 102, 147]}, "gap_eV": {"r²SCAN+rVV10": 1.65, "r²SCAN": 1.63, "PBEsol": 1.32, "LDA": 1.27, "HSE06": 2.28}, "lattice_constants_A": {"r²SCAN+rVV10": [5.163, 4.962, 5.135], "r²SCAN": [5.177, 4.972, 5.15], "PBEsol": [5.149, 4.951, 5.125], "LDA": [5.108, 4.917, 5.087]}, "what_explains_them_in_r²SCAN+rVV10": {"volume_per_cation_site_A3": 32.89, "density_g_per_cm3": 6.171, "by_element": {"Zr": {"coordination": 6.5, "bond_A": 2.128, "bader_charge_e": 2.61, "mean_born_charge_e": 5.3, "shift_against_O_pm_per_MV_per_cm": 0.84, "shift_against_O_pm_per_percent_of_strain": -1.15}, "O": {"coordination": 3.4, "bond_A": 2.126, "bader_charge_e": -1.35, "mean_born_charge_e": -2.73}}, "mean_stress_in_the_plane_GPa": -9.5, "anions'_mean_polar_shift_A": 0.32, "vacancies'_and_guest_anions'_sites": [{"what": "anion vacancy", "bonded_sites": ["Zr", "Zr", "Zr", "Zr"], "nearest_vacancy_A": 3.5}, {"what": "anion vacancy", "bonded_sites": ["Zr", "Zr", "Zr", "Zr"], "nearest_vacancy_A": 3.5}], "effective_polar_frequency_per_cm": 329, "ions'_part_of_the_permittivity_33": {"linear": 20.5, "between fields of ±1 MV/cm": 20.4}, "with_the_ions_clamped": {"e33_C_per_m2": 0.71, "C33_GPa": 419}, "ions'_part_of_e33_C_per_m2": {"linear": -2.14, "between strains of ±0.5%": -2.15}}}, "tetragonal (P4₂/nmc)": {"orientation": "It has its fourfold axis in the film's plane.", "mean_static_permittivity": {"r²SCAN+rVV10": 39.4, "r²SCAN": 43.0, "PBEsol": 42.6, "LDA": 36.6}, "static_permittivity_normal_to_the_film": {"r²SCAN+rVV10": 53.2, "r²SCAN": 59.7, "PBEsol": 57.6, "LDA": 47.1}, "static_permittivity's_principal_values": {"r²SCAN+rVV10": [18.6, 46.0, 53.5], "r²SCAN": [18.5, 50.7, 59.9], "PBEsol": [20.1, 49.8, 57.8], "LDA": [20.5, 42.0, 47.3]}, "mean_optical_permittivity": {"r²SCAN+rVV10": 5.6, "r²SCAN": 5.57, "PBEsol": 6.21, "LDA": 6.28}, "gap_eV": {"r²SCAN+rVV10": 1.29, "r²SCAN": 1.31, "PBEsol": 0.94, "LDA": 0.82, "HSE06": 1.89}, "lattice_constants_A": {"r²SCAN+rVV10": [5.163, 4.962, 5.114], "r²SCAN": [5.177, 4.972, 5.127], "PBEsol": [5.149, 4.951, 5.1], "LDA": [5.108, 4.917, 5.058]}, "share_of_Hf_and_Zr_with_eight_bonds_of_those_that_vacancies_allow": {"r²SCAN+rVV10": 1.0, "r²SCAN": 1.0, "PBEsol": 1.0, "LDA": 1.0}, "what_explains_them_in_r²SCAN+rVV10": {"volume_per_cation_site_A3": 32.76, "density_g_per_cm3": 6.196, "by_element": {"Zr": {"coordination": 6.7, "bond_A": 2.149, "bader_charge_e": 2.62, "mean_born_charge_e": 5.38, "shift_against_O_pm_per_MV_per_cm": 1.76}, "O": {"coordination": 3.4, "bond_A": 2.149, "bader_charge_e": -1.35, "mean_born_charge_e": -2.78}}, "mean_stress_in_the_plane_GPa": -6.8, "anions'_mean_tetragonal_shift_along_a_b_c_A": [0.24, 0.0, 0.0], "vacancies'_and_guest_anions'_sites": [{"what": "anion vacancy", "bonded_sites": ["Zr", "Zr", "Zr", "Zr"], "nearest_vacancy_A": 4.4}, {"what": "anion vacancy", "bonded_sites": ["Zr", "Zr", "Zr", "Zr"], "nearest_vacancy_A": 4.4}], "effective_polar_frequency_per_cm": 241, "ions'_part_of_the_permittivity_33": {"linear": 47.3, "between fields of ±1 MV/cm": 47.3}}}, "monoclinic (P2₁/c)": {"orientation": "It has its long axis (when stress-free) along the film's normal and its twofold axis in the film's plane.", "mean_static_permittivity": {"r²SCAN+rVV10": 19.3, "r²SCAN": 19.5, "PBEsol": 20.3, "LDA": 19.4}, "static_permittivity_normal_to_the_film": {"r²SCAN+rVV10": 16.2, "r²SCAN": 16.3, "PBEsol": 16.9, "LDA": 16.2}, "static_permittivity's_principal_values": {"r²SCAN+rVV10": [16.0, 20.3, 21.4], "r²SCAN": [16.2, 20.7, 21.6], "PBEsol": [16.7, 21.5, 22.7], "LDA": [16.1, 20.4, 21.7]}, "mean_optical_permittivity": {"r²SCAN+rVV10": 5.51, "r²SCAN": 5.47, "PBEsol": 6.15, "LDA": 6.21}, "gap_eV": {"r²SCAN+rVV10": 0.96, "r²SCAN": 0.93, "PBEsol": 0.55, "LDA": 0.51, "HSE06": 1.5}, "lattice_constants_A": {"r²SCAN+rVV10": [5.163, 4.962, 5.349], "r²SCAN": [5.177, 4.972, 5.39], "PBEsol": [5.149, 4.951, 5.359], "LDA": [5.108, 4.917, 5.305]}, "what_explains_them_in_r²SCAN+rVV10": {"angles_deg": [97.8, 89.9, 90.0], "volume_per_cation_site_A3": 33.94, "density_g_per_cm3": 5.98, "by_element": {"Zr": {"coordination": 6.5, "bond_A": 2.123, "bader_charge_e": 2.6, "mean_born_charge_e": 5.22, "shift_against_O_pm_per_MV_per_cm": 0.44}, "O": {"coordination": 3.4, "bond_A": 2.122, "bader_charge_e": -1.34, "mean_born_charge_e": -2.7}}, "mean_stress_in_the_plane_GPa": -9.2, "vacancies'_and_guest_anions'_sites": [{"what": "anion vacancy", "bonded_sites": ["Zr", "Zr", "Zr", "Zr"], "nearest_vacancy_A": 4.2}, {"what": "anion vacancy", "bonded_sites": ["Zr", "Zr", "Zr"], "nearest_vacancy_A": 4.2}], "effective_polar_frequency_per_cm": 372, "ions'_part_of_the_permittivity_33": {"linear": 11.0, "between fields of ±1 MV/cm": 11.0}}}}, "changes": {"from": "ZrO2 with uncompensated vacancies on 3.12% of the O sites, as a (001) film at 0% biaxial strain", "the polar phase's static permittivity normal to the film": {"r²SCAN+rVV10": -0.6, "r²SCAN": -1.0, "PBEsol": -0.7, "LDA": -0.3, "methods_agree_on_the_sign": "yes"}, "the polar phase's e33, in C/m²": {"r²SCAN+rVV10": 0.59, "r²SCAN": 0.64, "PBEsol": 0.59, "LDA": 0.53, "methods_agree_on_the_sign": "yes"}, "the polar phase's d33 with its plane clamped, in pm/V": {"r²SCAN+rVV10": 2.18, "r²SCAN": 2.14, "PBEsol": 2.21, "LDA": 2.15, "methods_agree_on_the_sign": "yes"}, "the tetragonal phase's static permittivity normal to the film, with its fourfold axis in the film's plane": {"r²SCAN+rVV10": -15.1, "r²SCAN": -18.5, "PBEsol": -19.2, "LDA": -12.6, "methods_agree_on_the_sign": "yes"}, "the monoclinic phase's static permittivity normal to the film, with its long axis (when stress-free) along the film's normal and its twofold axis in the film's plane": {"r²SCAN+rVV10": -0.4, "r²SCAN": -0.6, "PBEsol": -0.4, "LDA": -0.3, "methods_agree_on_the_sign": "yes"}}, "r²SCAN+rVV10_structure_of_the_polar_phase": {"cell_A": [[10.327, 0.0, 0.0], [0.0, 9.924, 0.0], [-0.009, -0.001, 10.271]], "fractional_positions": {"Zr": "0.9820 0.9918 0.9973; 0.9831 0.9896 0.5010; 0.0173 0.7575 0.7484; 0.0161 0.7599 0.2492; 0.9841 0.4902 0.0013; 0.9838 0.4894 0.4994; 0.0153 0.2576 0.7509; 0.0157 0.2592 0.2495; 0.7613 0.9879 0.7506; 0.7666 0.9910 0.2506; 0.7360 0.7602 0.9979; 0.7349 0.7605 0.5037; 0.7666 0.4904 0.7498; 0.7660 0.4914 0.2506; 0.7337 0.2602 0.0004; 0.7343 0.2585 0.5003; 0.4835 0.9905 0.9996; 0.4843 0.9917 0.4996; 0.5167 0.7586 0.7486; 0.5173 0.7602 0.2504; 0.4841 0.4916 0.0003; 0.4846 0.4913 0.5003; 0.5169 0.2603 0.7517; 0.5156 0.2601 0.2495; 0.2661 0.9908 0.7497; 0.2658 0.9902 0.2496; 0.2334 0.7596 0.0002; 0.2349 0.7599 0.4989; 0.2666 0.4894 0.7503; 0.2660 0.4909 0.2501; 0.2338 0.2598 0.0007; 0.2339 0.2596 0.4997", "O": "0.8770 0.8519 0.6311; 0.8703 0.8521 0.3736; 0.8814 0.8518 0.1170; 0.9346 0.5908 0.8206; 0.8144 0.5843 0.5656; 0.9368 0.5865 0.3147; 0.8135 0.5873 0.0652; 0.8703 0.3528 0.8746; 0.8805 0.3509 0.6253; 0.8693 0.3522 0.3749; 0.8805 0.3542 0.1251; 0.9351 0.0816 0.8115; 0.8105 0.0817 0.5593; 0.9373 0.0858 0.3147; 0.8142 0.0894 0.0683; 0.6193 0.8983 0.8690; 0.6208 0.8971 0.3799; 0.6316 0.8981 0.1242; 0.6920 0.6681 0.8112; 0.5642 0.6670 0.5644; 0.6857 0.6638 0.3131; 0.5631 0.6664 0.0606; 0.6204 0.3997 0.8750; 0.6304 0.3973 0.6247; 0.6192 0.3963 0.3754; 0.6303 0.3980 0.1251; 0.6865 0.1652 0.8167; 0.5662 0.1595 0.5710; 0.6856 0.1625 0.3155; 0.5632 0.1639 0.0645; 0.3675 0.8536 0.8744; 0.3862 0.8563 0.6245; 0.3696 0.8529 0.3741; 0.3810 0.8531 0.1245; 0.4388 0.5841 0.8134; 0.3146 0.5880 0.5657; 0.4365 0.5875 0.3149; 0.3141 0.5873 0.0654; 0.3693 0.3526 0.8754; 0.3814 0.3529 0.6242; 0.3695 0.3539 0.3752; 0.3804 0.3535 0.1251; 0.4351 0.0878 0.8164; 0.3129 0.0876 0.5661; 0.4370 0.0868 0.3142; 0.3140 0.0867 0.0652; 0.1132 0.8930 0.8741; 0.1321 0.8961 0.6241; 0.1194 0.8976 0.3746; 0.1306 0.8978 0.1241; 0.1878 0.6619 0.8153; 0.0632 0.6635 0.5632; 0.1860 0.6638 0.3156; 0.0651 0.6620 0.0671; 0.1191 0.3967 0.8746; 0.1304 0.3961 0.6250; 0.1194 0.3969 0.3744; 0.1311 0.3972 0.1252; 0.1847 0.1611 0.8167; 0.0628 0.1624 0.5648; 0.1869 0.1638 0.3142; 0.0625 0.1656 0.0633"}}, "notes_on_the_results": {"doubts": ["In PBEsol and LDA the monoclinic phase's gap is under 0.6 eV, where a functional's error in the gap can weigh heavily on the responses."]}, "run_times": ["one phase's search with PET-MAD, and its r²SCAN+rVV10 relaxations in our DFT code, 3 runs (96 atoms): 53 to 91 s each on 4 vCPUs (AMD EPYC).", "r²SCAN+rVV10 single points in our DFT code with a vacancy on each distinct site, and relaxations with steps from PET-MAD, 6 runs (94 to 95 atoms): 290 to 2,076 s each on 4 vCPUs (AMD EPYC).", "one phase's r²SCAN+rVV10 relaxations in our DFT code as a clamped film, with starts and steps from PET-MAD, 3 runs (94 atoms): 401 to 1,162 s each on 8 vCPUs (AMD EPYC, Intel Xeon).", "r²SCAN+rVV10 relaxations and responses to fields and strains, for 3 phases, in our DFT code (94 atoms): 5,541 s on 16 vCPUs (Intel Xeon).", "the phases relaxed again in r²SCAN, in our DFT code, with steps from PET-MAD (94 atoms): 1,360 s on 8 vCPUs (Intel Xeon).", "r²SCAN relaxations and responses to fields and strains, for 3 phases, in our DFT code (94 atoms): 1,724 s on 16 vCPUs (Intel Xeon).", "the phases relaxed again in PBEsol, in our DFT code, with steps from PET-MAD (94 atoms): 447 s on 8 vCPUs (Intel Xeon).", "PBEsol relaxations and responses to fields and strains, for 3 phases, in our DFT code (94 atoms): 2,404 s on 16 vCPUs (Intel Xeon).", "the phases relaxed again in LDA, in our DFT code, with steps from PET-MAD (94 atoms): 341 s on 8 vCPUs (AMD EPYC).", "LDA relaxations and responses to fields and strains, for 3 phases, in our DFT code (94 atoms): 2,775 s on 16 vCPUs (Intel Xeon).", "HSE06 single points in our DFT code, with a search for lower electronic states (94 atoms): 6,814 s on 16 vCPUs (Intel Xeon)."]}